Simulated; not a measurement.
{"formula": "CuMnCrS4", "space_group": "Imma", "property": "electric field gradients and quadrupole couplings", "method": {"name": "r²SCAN", "program": "dft", "known_error": "In our tests on 74 crystals, none a known magnet or with a U, 83 quadrupole couplings lay typically 10% from the measured ones, but small ones can be far off, and in four salts with nearly degenerate d orbitals Fe's Mössbauer splittings were mostly 1.6 to 3 times too large."}, "notes": ["The gradients are for atoms at rest. Vzz is the tensor's principal value of largest size. A coupling is the size of eQVzz/h, for the isotope's tabulated quadrupole moment Q (Stone, IAEA, INDC(NDS)-0833, 2021). A site's number counts its element's sites in the structure's order.", "The gradients are those of the magnetic state, whose order, uneven filling of the orbitals or slight distortion can give a site a gradient or an asymmetry that the structure's symmetry forbids. Where it makes a site's atoms differ, the largest is given. An NQR line leaves out the hyperfine field of that order, which would split it.", "The remaining notes are on the crystal's structure and ground state.", "Without a U, r²SCAN can turn an insulating sulfide or selenide with moments into a metal, as r²SCAN did GaV₄S₈ in our tests, though most such metals had no gap in HSE06 either.", "r²SCAN can give a metal moments that are too large, or that the real one lacks, and can choose the wrong order."], "caution": "Some of these results are doubtful; see the notes after them.", "structure": {"cell": {"a": 6.982, "b": 6.958, "c": 9.808}, "sites": [["Cu", "4e", 0, 0.25, 0.6218], ["Mn", "4c", 0.25, 0.25, 0.25], ["Cr", "4a", 0, 0, 0], ["S", "8h", 0, 0.0161, 0.2442], ["S", "8i", 0.2339, 0.25, 0.0091]], "relaxed_in": "r²SCAN", "starting_structure": "a calculated one from the Alexandria database"}, "values": {"sites": {"Cu": {"Vzz_1e21_V_per_m2": -0.41, "asymmetry": 0.21, "Vzz_axis": "along b", "isotope": "63Cu", "quadrupole_coupling_size_MHz": 2.16, "highest_NQR_line_MHz": 1.09}, "Mn": {"Vzz_1e21_V_per_m2": -0.87, "asymmetry": 0.56, "isotope": "55Mn", "quadrupole_coupling_size_MHz": 6.95, "highest_NQR_line_MHz": 1.98}, "Cr": {"Vzz_1e21_V_per_m2": 1.04, "asymmetry": 0.91, "isotope": "53Cr", "quadrupole_coupling_size_MHz": 3.76, "highest_NQR_line_MHz": 2.13}, "S1": {"Vzz_1e21_V_per_m2": -4.03, "asymmetry": 0.06, "isotope": "33S", "quadrupole_coupling_size_MHz": 6.76, "highest_NQR_line_MHz": 3.38}, "S2": {"Vzz_1e21_V_per_m2": 4.05, "asymmetry": 0.36, "isotope": "33S", "quadrupole_coupling_size_MHz": 6.8, "highest_NQR_line_MHz": 3.47}}}, "ground_state": {"method": "r²SCAN", "program": "dft", "energy_above_hull_meV_per_atom": 0, "magnetic_order": "ferromagnetic"}, "notes_on_the_results": {"notes": ["By Löwdin's projections, Cu's d orbitals hold 9.69 electrons, and dxy + dx²−y² − (dxz + dyz)/2 − dz² is −0.02, with z along the axis of Vzz. These counts move charge from anions to cations, so they compare only between sites with like neighbours, and to about 0.03 electron. A positive imbalance makes Vzz more positive, but uneven p orbitals, which aren't counted, often outweigh it.", "At Mn, Cr, S1 and S2, a coarser mesh of k-points may change the gradient by up to a quarter, or by 0.04 × 10²¹ V/m² where it is small.", "Where the asymmetry is near 1, Vzz's sign and axis say little."]}, "run_times": {"this_property": ["r²SCAN single point with electric field gradients, 2 runs (14 atoms, spin-polarised): 43 s (7×7×7 k-mesh) and 85 s (9×9×9 k-mesh) on 16 vCPUs (AMD EPYC).", "r²SCAN single point (14 atoms, 384 k-points, spin-polarised): 73 s on 16 vCPUs (AMD EPYC).", "Together these used 54 vCPU-minutes."]}}